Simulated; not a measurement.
{"formula": "Sr6TeSe3S2", "space_group": "C2/m", "property": "electric field gradients and quadrupole couplings", "method": {"name": "r²SCAN+rVV10", "program": "dft", "known_error": "In our tests on 74 crystals, 83 quadrupole couplings of various elements lay typically 10% from the measured ones, and within 25% four times in five, though small ones can be far off."}, "notes": ["The gradients are for atoms at rest. Vzz is the tensor's principal value of largest size. A coupling is the size of eQVzz/h, for the isotope's tabulated quadrupole moment Q (Stone, IAEA, INDC(NDS)-0833, 2021). A site's number counts its element's sites in the structure's order.", "Spin–orbit coupling is left out, which can move the gradients at and beside Te. In our tests it moved some heavy elements' by next to nothing, and Bi's in Bi₂Se₃ by over half.", "The remaining notes are on the crystal's structure and ground state.", "The gap in r²SCAN+rVV10 is typically 20 to 30% too narrow, by our tests.", "With spin–orbit coupling a gap in r²SCAN+rVV10 is usually too narrow, so it needn't be nearer the real one than the gap without."], "caution": "Some of these results are doubtful; see the notes after them.", "values": {"sites": {"Sr1": {"Vzz_1e21_V_per_m2": 0.29, "asymmetry": 0.27, "isotope": "87Sr", "quadrupole_coupling_size_MHz": 2.14, "highest_NQR_line_MHz": 0.355}, "Sr2": {"Vzz_1e21_V_per_m2": -2.18, "asymmetry": 0.09, "isotope": "87Sr", "quadrupole_coupling_size_MHz": 16.1, "highest_NQR_line_MHz": 2.67}, "Sr3": {"Vzz_1e21_V_per_m2": 1.7, "asymmetry": 0.15, "isotope": "87Sr", "quadrupole_coupling_size_MHz": 12.5, "highest_NQR_line_MHz": 2.08}, "Te": {"Vzz_1e21_V_per_m2": 2.92, "asymmetry": 0.42}, "Se1": {"Vzz_1e21_V_per_m2": 2.73, "asymmetry": 0.72}, "Se2": {"Vzz_1e21_V_per_m2": 1.44, "asymmetry": 0.98}, "S": {"Vzz_1e21_V_per_m2": -0.38, "asymmetry": 0.83, "Vzz_axis": "at 35° to its shortest bond (to Sr)", "isotope": "33S", "quadrupole_coupling_size_MHz": 0.646, "highest_NQR_line_MHz": 0.358}}}, "structure": {"cell": {"a": 19.232, "b": 4.412, "c": 8.846, "beta": 103.22}, "sites": [["Sr", "4i", 0.1696, 0, 0.5786], ["Sr", "4i", 0.1718, 0, 0.0929], ["Sr", "4i", 0.4969, 0, 0.736], ["Te", "2a", 0, 0, 0], ["Se", "2c", 0, 0, 0.5], ["Se", "4i", 0.3346, 0, 0.1693], ["S", "4i", 0.3317, 0, 0.663]], "relaxed_in": "r²SCAN+rVV10", "starting_structure": "a calculated one from the Alexandria database"}, "ground_state": {"method": "r²SCAN+rVV10", "program": "dft", "energy_above_hull_meV_per_atom": 30, "magnetic_order": "none"}, "notes_on_the_results": {"notes": ["By Löwdin's projections, S's p orbital along the axis of Vzz holds 1.63 electrons, and the two across it 1.62 each on average. These counts move charge from anions to cations, so they compare only between sites with like neighbours, and to about 0.03 electron. In our tests an imbalance of under 0.2 electron followed the gradient poorly.", "Where the asymmetry is near 1, Vzz's sign and axis say little."]}, "run_times": {"this_property": ["r²SCAN+rVV10 single point with electric field gradients (12 atoms, 120 k-points): 11 s on 16 vCPUs (AMD EPYC).", "r²SCAN+rVV10 single point (12 atoms, 120 k-points): 15 s on 16 vCPUs (AMD EPYC).", "Together these used 6.9 vCPU-minutes."]}}